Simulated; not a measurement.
{"formula": "VCr4Ir5", "space_group": "P4/mmm", "property": "altermagnetism and spin splitting", "method": {"name": "r²SCAN", "program": "dft", "known_error": "Its classing of a given order agreed with a second analysis for all 137 antiferromagnets in our tests, so it is as sure as the calculated order and structure."}, "notes": ["The values leave out spin–orbit coupling.", "The remaining notes are on the crystal's structure and ground state.", "r²SCAN puts the magnetic metals Cr, Fe and Co too low in energy beside many of their compounds, so one that has been made can seem unstable, most of all where that element is among its competing phases.", "r²SCAN can give a metal moments that are too large, or that the real one lacks, and can choose the wrong order.", "r²SCAN's large moments on Cr made several metals' volumes over 5% too large in our tests."], "caution": "The crystal's structure or ground state is in some doubt; see the notes after the results.", "structure": {"cell": {"a": 2.72, "c": 18.427}, "sites": [["V", "1a", 0, 0, 0], ["Cr", "2g", 0, 0, 0.1996], ["Cr", "2g", 0, 0, 0.3999], ["Ir", "1d", 0.5, 0.5, 0.5], ["Ir", "2h", 0.5, 0.5, 0.0976], ["Ir", "2h", 0.5, 0.5, 0.2996]], "relaxed_in": "r²SCAN", "starting_structure": "a calculated one from the Alexandria database"}, "values": {"is_altermagnet": false, "largest_spin_moment_within_a_sphere_μB": 2.64}, "ground_state": {"method": "r²SCAN", "program": "dft", "energy_above_hull_meV_per_atom": 20, "magnetic_order": "antiferromagnetic", "kind_of_order_is_decided_in_this_method": false}, "notes_on_the_results": {"notes": ["In the calculated order, spins are opposed in all of the Cr1–Cr1 pairs at 2.72 Å and in all of the Cr2–Cr2 pairs at 2.72 Å. An element's sites are numbered as they come in the structure. The real crystal's pattern can be another.", "It isn't an altermagnet, since a translation takes one spin's atoms to the other's, which makes the two spins' bands the same at every k-point. None of the orders that were searched is one.", "The remaining notes are on the crystal's structure and ground state.", "The magnetic order is undecided, since the lowest states are too close to rank with confidence."]}}